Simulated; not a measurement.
{"formula": "CaGa2As2", "space_group": "R-3m", "property": "orbital make-up of the electronic states", "method": {"name": "r²SCAN, with Löwdin's projections of the states", "program": "our DFT code", "known_error": "In our tests on 61 crystals, our DFT code and VASP agreed within 0.05 eV on a centre and 1 point on a share nine times in ten, but another choice of orbitals often changes a share by 10 to 60% of itself, and typically moves a centre by 0.1 eV, or by 0.3 for an early metal's d and 0.7 for a metal's p."}, "notes": ["Our DFT code projects the states on free atoms' orbitals, made orthogonal by Löwdin's method, and our own script averages over energy, so counts and shares are approximate.", "A shell's centre is the mean energy of the middle 80% of its filled states, over all its element's atoms, and its marks are the means around their 10% and 90% points. Its count includes its share of the bonds, so a formally empty shell has one too.", "Energies are from the valence-band top, and states are counted down to −17 eV. A shell may have gaps between its marks, so its centre is a mean and needn't be a level. Weight in a distant band can pull a mark far out, and the centre too.", "The shares of the highest filled and the lowest empty state are means over any states that are degenerate with them. Those within 0.3 eV can differ, since a flatter band nearby can outweigh that state.", "The rest of the states lies in shells that aren't named, such as most elements' outer s, or in no orbital, as between the atoms. Most metals' empty p shells aren't projected on, so their neighbours' counts and shares take in part of that weight.", "The empty d shell of Ca is projected on for the shares, and not for the counts.", "The d shell of Ca is wide enough to take in part of the neighbours' states, so its weight in the filled states can be too high."], "caution": "The crystal's structure or ground state is in some doubt; see the notes after the results.", "values": {"filled_shells": {"Ga 4s": {"electrons_per_atom": 1.1, "centre_eV": -7.63, "lower_mark_eV": -12.5, "upper_mark_eV": -3.8}, "Ga 4p": {"electrons_per_atom": 1.9, "centre_eV": null, "lower_mark_eV": null, "upper_mark_eV": -2.2}, "As 4s": {"electrons_per_atom": 1.5, "centre_eV": -11.85, "lower_mark_eV": -13.0, "upper_mark_eV": -7.7}, "As 4p": {"electrons_per_atom": 4.1, "centre_eV": -3.72, "lower_mark_eV": -7.0, "upper_mark_eV": -2.0}}, "shares_within_0.3_eV_of_the_valence_band_top_percent": {"As 4p": 65, "Ga 4p": 13, "Ga 4s": 11, "Ca 3d": 5, "As 4s": 2, "the rest": 4}, "shares_within_0.3_eV_of_the_conduction_band_bottom_percent": {"Ga 4s": 37, "Ca 3d": 18, "As 4p": 14, "As 4s": 5, "Ga 4p": 5, "the rest": 20}, "shares_of_the_highest_filled_state_percent": {"As 4p": 75, "Ga 4s": 11, "Ga 4p": 10, "As 4s": 1, "the rest": 3}, "shares_of_the_lowest_empty_state_percent": {"Ga 4s": 46, "As 4p": 12, "Ca 3d": 11, "As 4s": 5, "Ga 4p": 1, "the rest": 25}}, "structure": {"cell": {"a": 3.988, "c": 24.962}, "sites": [["Ca", "3a", 0, 0, 0], ["Ga", "6c", 0, 0, 0.4513], ["As", "6c", 0, 0, 0.2563]], "relaxed_in": "r²SCAN", "starting_structure": "a calculated one from the Materials Project"}, "ground_state": {"method": "r²SCAN", "program": "our DFT code", "energy_above_hull_meV_per_atom": 0, "magnetic_order": "none"}, "notes_on_the_results": {"notes": ["Part of Ga 4p lies far down, among the s bands, which pull its lower mark down to −12.1 eV, and can pull its centre too, which comes out at −5.17 eV, so neither is given as a value.", "The remaining notes are on the crystal's structure and ground state.", "In r²SCAN, a gap as narrow as this crystal's is often half the real one, or less."]}, "run_times": {"this_property": ["Our DFT code, r²SCAN single point with density of states, 2 runs (5 atoms, 9×9×9 k-mesh, 16×16×16 k-mesh for the density of states): 8 to 12 s each on 16 vCPUs.", "Of these, the runs added for the analysis of the shells used 2.1 vCPU-minutes.", "Of these, the runs added for the analysis of the band edges used 3.2 vCPU-minutes."]}}